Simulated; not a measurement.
{"material": "amorphous La₂Sr₂O₅ on monolayer MoS₂", "family": "amorphous insulators on monolayer channels", "design": {"channel": "MoS2", "host": "La", "guest": "Sr", "share": 0.5, "nitrogen": 0}, "what": "one periodic stack of amorphous La₂Sr₂O₅ and monolayer MoS₂, with two interfaces", "formula": "La24Mo12Sr24H8O64S24", "method": "A stack is periodic, with one perfect trigonal prismatic sheet of 12 formula units between the two faces of a film of the insulator. The film was melted and quenched alone by the learned potential PET-MAD, with every mass set to 25 u, and four hydrogens on each face, which extra anions balance (two H₂O in an oxide). Restraints kept it within 21 Å, the anions apart, and each hydrogen on an anion near its face. That potential, with D3's dispersion, laid the sheet on the film and set the stack's height. Then r²SCAN+rVV10 relaxed its atoms for up to about eight steps at Γ, and r²SCAN at one other k-point lined up the sheet and the film's middle by the potentials at their atoms. The insulator's edges are medians over 6 cells of the glass alone, which PET-MAD quenched and r²SCAN relaxed. They are from PBE0 with 1/ε∞ of exact exchange, in one snapshot of PET-MAD's zero-point and 300 K vibrations. The sheet is cut from the 2H crystal, as r²SCAN+rVV10 relaxes that. Its edges are the free sheet's in HSE06, each moved as spin–orbit coupling moves r²SCAN's. The code is our DFT code, but for the crystal, the spin–orbit shifts and the glass's ε∞, which are VASP's.", "check_against_measurements": {"summary": "This method failed its check, against 20 barriers for holes by photoemission on MoS₂ and WS₂ of one or more layers. A change of insulator was 1.31 eV off (root mean square), where 0.5 was allowed and predicting no change gives 1.28. The values were 1.0 eV off, and the worst, one each of TiO₂ and ZnO, 2.5 eV. Three changes of channel on silica were 0.95 eV off, against 0.57. Six conduction edges by internal photoemission were from 0.4 eV too low to 1.4 eV too high. These figures are from before hydrogen was tethered to the anions in the melt. The channel's gap, which the barrier for electrons subtracts, is unchecked, as are the density, the permittivity and the bonds.", "properties": {}}, "caveats": ["The barriers rest on the dipoles of the film's faces, which the potential and the assumed amount of hydrogen set, and the standard errors leave that out. The potential feels no long-range field, and nothing keeps a film unpolarised. So a stack's barriers are for the film's middle, between faces whose own can differ by 2 eV. An insulator that is grown on a sheet may meet it quite differently, and its screening of the sheet's gap isn't included.", "A stack has a gap if r²SCAN gives it over 0.3 eV at its one k-point. The others are averaged in, and the mean is unsound if they are the majority.", "By our own rule, a cell is partly crystallised if its cations' strongest Bragg peak is over half a perfect crystal's. Glassy ones have 0.15 to 0.4 of it, and some lie between.", "The hybrid's gaps of these glasses can miss those of real films by about 2 eV either way. Silica's is 9.9 eV against a measured 8.9 (Afanas'ev and Stesmans, 2000).", "The quick quench leaves defects in some films, such as molecules of water, or silicon with under four anions."], "this_stack": {"electron_barrier_ev": null, "hole_barrier_ev": null, "r2scan_gap_at_one_k_point_ev": 0.096}, "mean_of_all_stacks": {"electron_barrier_ev": null, "hole_barrier_ev": null, "percent_with_a_gap": 12.5}, "partly_crystallised": false, "strongest_bragg_peak_of_the_cations": 0.253, "closest_pair_across_without_hydrogen": {"atoms": "S–O", "angstrom": 2.8}, "hydrogens_on_no_anion": 0, "oxygens_with_two_or_more_hydrogens": 0, "quench_ps": 15.0, "structure_from_learned_potential": {"lattice_angstrom": [[11.0, 0.0, 0.0], [-5.5, 9.526, 0.0], [0.0, 0.0, 26.281]], "sites_fractional": [["Mo", 0.1702, 0.6766, 0.0585], ["S", 0.8371, 0.3433, 0.0001], ["S", 0.8356, 0.343, 0.1187], ["Mo", 0.3374, 0.0096, 0.0578], ["S", 0.0023, 0.6745, 0.0005], ["S", 0.004, 0.6763, 0.1183], ["Mo", 0.1704, 0.177, 0.0589], ["S", 0.8384, 0.8436, 0.9992], ["S", 0.8372, 0.8447, 0.1164], ["Mo", 0.3359, 0.5089, 0.0588], ["S", 0.0053, 0.1799, 0.0001], ["S", 0.0034, 0.1764, 0.1185], ["Mo", 0.5022, 0.8435, 0.0577], ["S", 0.1682, 0.5083, 0.0002], ["S", 0.1707, 0.5112, 0.1182], ["Mo", 0.5045, 0.344, 0.0587], ["S", 0.1697, 0.0098, 0.9997], ["S", 0.1706, 0.0087, 0.1172], ["Mo", 0.6713, 0.6748, 0.0577], ["S", 0.3374, 0.3437, 1.0], ["S", 0.337, 0.3439, 0.1183], ["Mo", 0.8375, 0.0118, 0.0583], ["S", 0.5042, 0.6754, 0.9991], ["S", 0.5043, 0.6765, 0.116], ["Mo", 0.6697, 0.1775, 0.0588], ["S", 0.3357, 0.8429, 0.9982], ["S", 0.3361, 0.8437, 0.1167], ["Mo", 0.8355, 0.5087, 0.0593], ["S", 0.5038, 0.1777, 0.9993], ["S", 0.5026, 0.1764, 0.1176], ["Mo", 0.0042, 0.8419, 0.0587], ["S", 0.6709, 0.5086, 0.9988], ["S", 0.67, 0.5107, 0.1181], ["Mo", 0.0025, 0.3433, 0.0597], ["S", 0.6707, 0.0121, 0.9995], ["S", 0.6689, 0.0088, 0.1174], ["O", 0.4288, 0.7629, 0.2215], ["La", 0.2033, 0.3881, 0.8891], ["Sr", 0.3824, 0.7602, 0.7035], ["Sr", 0.0799, 0.4838, 0.7499], ["O", 0.8367, 0.7446, 0.2316], ["O", 0.6317, 0.5094, 0.4986], ["O", 0.0039, 0.4768, 0.6501], ["Sr", 0.5996, 0.3892, 0.7468], ["O", 0.5088, 0.4836, 0.2406], ["O", 0.8053, 0.0185, 0.2477], ["O", 0.9082, 0.1996, 0.336], ["La", 0.7417, 0.2496, 0.3767], ["O", 0.6778, 0.2018, 0.5834], ["La", 0.5073, 0.9681, 0.4746], ["O", 0.67, 0.0028, 0.4072], ["O", 0.9332, 0.6001, 0.7565], ["O", 0.3749, 0.4188, 0.5786], ["La", 0.0843, 0.9153, 0.3908], ["Sr", 0.8282, 0.7185, 0.5348], ["O", 0.2394, 0.1125, 0.2348], ["O", 0.2867, 0.8897, 0.4381], ["O", 0.6019, 0.4397, 0.8409], ["O", 0.3281, 0.4168, 0.4563], ["La", 0.9776, 0.001, 0.623], ["O", 0.9912, 0.207, 0.5871], ["La", 0.5959, 0.9581, 0.6025], ["O", 0.1797, 0.1616, 0.6613], ["O", 0.5882, 0.2044, 0.449], ["Sr", 0.1171, 0.3098, 0.3917], ["O", 0.0379, 0.7826, 0.5881], ["O", 0.0101, 0.7277, 0.471], ["O", 0.0251, 0.4093, 0.8458], ["Sr", 0.839, 0.4685, 0.8364], ["O", 0.2643, 0.7165, 0.7824], ["O", 0.7121, 0.2529, 0.7704], ["O", 0.2048, 0.8139, 0.6845], ["O", 0.0113, 0.9853, 0.7911], ["Sr", 0.9096, 0.339, 0.5423], ["O", 0.9542, 0.8502, 0.6943], ["La", 0.5181, 0.5506, 0.6546], ["O", 0.1389, 0.1083, 0.4412], ["Sr", 0.4003, 0.9088, 0.3445], ["O", 0.1806, 0.5305, 0.5295], ["O", 0.0152, 0.9956, 0.3173], ["Sr", 0.4706, 0.6014, 0.3905], ["O", 0.0728, 0.3954, 0.2495], ["O", 0.2624, 0.3199, 0.3166], ["O", 0.9673, 0.2297, 0.473], ["O", 0.972, 0.6939, 0.8798], ["La", 0.0642, 0.1959, 0.2631], ["O", 0.7218, 0.5936, 0.6097], ["Sr", 0.7972, 0.5733, 0.4221], ["O", 0.2658, 0.9456, 0.8399], ["La", 0.4095, 0.2527, 0.433], ["La", 0.1195, 0.8368, 0.7627], ["O", 0.7675, 0.9666, 0.6615], ["Sr", 0.8551, 0.1655, 0.8203], ["O", 0.0003, 0.9857, 0.5333], ["La", 0.1713, 0.2551, 0.519], ["O", 0.57, 0.1198, 0.3072], ["O", 0.6245, 0.8997, 0.798], ["La", 0.6641, 0.7988, 0.221], ["O", 0.248, 0.5822, 0.3653], ["Sr", 0.7939, 0.217, 0.6807], ["La", 0.92, 0.6419, 0.6615], ["O", 0.9759, 0.2219, 0.7373], ["Sr", 0.3616, 0.087, 0.6627], ["La", 0.7949, 0.8808, 0.7413], ["O", 0.5933, 0.736, 0.3083], ["Sr", 0.1699, 0.3823, 0.6363], ["O", 0.3818, 0.6322, 0.8813], ["O", 0.3177, 0.0819, 0.359], ["O", 0.8448, 0.0092, 0.8916], ["O", 0.6315, 0.6405, 0.7326], ["O", 0.6111, 0.1109, 0.8709], ["O", 0.8305, 0.8308, 0.4107], ["O", 0.4189, 0.7268, 0.4563], ["La", 0.1807, 0.9298, 0.5178], ["Sr", 0.0374, 0.9526, 0.8807], ["La", 0.4416, 0.611, 0.5242], ["O", 0.3786, 0.9136, 0.5558], ["Sr", 0.0322, 0.5352, 0.3156], ["La", 0.4304, 0.2477, 0.3003], ["Sr", 0.4407, 0.6004, 0.7942], ["O", 0.3452, 0.1755, 0.5234], ["O", 0.1962, 0.1867, 0.9025], ["La", 0.7841, 0.9489, 0.3396], ["O", 0.2223, 0.7764, 0.2757], ["La", 0.1804, 0.2093, 0.7491], ["O", 0.7824, 0.3995, 0.3014], ["La", 0.8464, 0.9955, 0.4709], ["La", 0.5062, 0.036, 0.7818], ["O", 0.6571, 0.8724, 0.5292], ["Sr", 0.5885, 0.8681, 0.8907], ["La", 0.5576, 0.341, 0.5646], ["O", 0.3788, 0.1519, 0.7558], ["O", 0.5311, 0.3413, 0.6582], ["O", 0.3066, 0.4924, 0.7129], ["Sr", 0.2039, 0.6953, 0.5972], ["Sr", 0.7653, 0.2216, 0.2475], ["Sr", 0.2143, 0.7162, 0.8708], ["O", 0.2975, 0.3581, 0.816], ["O", 0.9434, 0.4625, 0.4084], ["O", 0.4363, 0.7047, 0.6165], ["La", 0.0551, 0.8574, 0.2584], ["O", 0.5313, 0.013, 0.6922], ["Sr", 0.7235, 0.5763, 0.2984], ["Sr", 0.3237, 0.5456, 0.2733], ["O", 0.9755, 0.7216, 0.3324], ["O", 0.5604, 0.4233, 0.3708], ["La", 0.1647, 0.6271, 0.4457], ["Sr", 0.3841, 0.1996, 0.8575], ["H", 0.3898, 0.7686, 0.1895], ["H", 0.2926, 0.7836, 0.2511], ["H", 0.2717, 0.1234, 0.2002], ["H", 0.5108, 0.4554, 0.2061], ["H", 0.871, 0.0543, 0.9244], ["H", 0.9479, 0.6722, 0.9153], ["H", 0.6212, 0.1477, 0.9048], ["H", 0.6009, 0.5029, 0.8659]]}, "structure_after_r2scan": {"lattice_angstrom": [[11.0, 0.0, 0.0], [-5.5, 9.526, 0.0], [0.0, 0.0, 26.281]], "sites_fractional": [["Mo", 0.1895, 0.7031, 0.0584], ["S", 0.8559, 0.3708, 0.9996], ["S", 0.8548, 0.3698, 0.1192], ["Mo", 0.3554, 0.0377, 0.0571], ["S", 0.0235, 0.703, 0.9999], ["S", 0.0242, 0.7046, 0.1186], ["Mo", 0.1882, 0.2029, 0.0577], ["S", 0.8579, 0.8712, 0.9986], ["S", 0.8569, 0.8715, 0.1168], ["Mo", 0.3542, 0.5357, 0.0573], ["S", 0.0228, 0.2058, 0.9993], ["S", 0.0224, 0.2027, 0.1185], ["Mo", 0.5223, 0.8703, 0.0572], ["S", 0.1857, 0.5349, 0.999], ["S", 0.1902, 0.5371, 0.1183], ["Mo", 0.5227, 0.3713, 0.0577], ["S", 0.1884, 0.0377, 0.9977], ["S", 0.1898, 0.0369, 0.1166], ["Mo", 0.6904, 0.7033, 0.0573], ["S", 0.3547, 0.3689, 0.9981], ["S", 0.3548, 0.3701, 0.1171], ["Mo", 0.8562, 0.0381, 0.058], ["S", 0.5229, 0.7025, 0.998], ["S", 0.5216, 0.7018, 0.1149], ["Mo", 0.6884, 0.2044, 0.0587], ["S", 0.3546, 0.8694, 0.9976], ["S", 0.3564, 0.8724, 0.1163], ["Mo", 0.8561, 0.5372, 0.0593], ["S", 0.5234, 0.2053, 0.9983], ["S", 0.5206, 0.2042, 0.1175], ["Mo", 0.0242, 0.8705, 0.0583], ["S", 0.6912, 0.5367, 0.9986], ["S", 0.6885, 0.5377, 0.1178], ["Mo", 0.0214, 0.3701, 0.0597], ["S", 0.6896, 0.0395, 0.9993], ["S", 0.6881, 0.0358, 0.1177], ["O", 0.4298, 0.7517, 0.2154], ["La", 0.2, 0.3809, 0.8883], ["Sr", 0.3806, 0.7547, 0.7002], ["Sr", 0.084, 0.4956, 0.7463], ["O", 0.8462, 0.7343, 0.2278], ["O", 0.6268, 0.5065, 0.5002], ["O", 0.9981, 0.4758, 0.6514], ["Sr", 0.5621, 0.3608, 0.7524], ["O", 0.5189, 0.4885, 0.2389], ["O", 0.809, 0.0087, 0.2438], ["O", 0.9103, 0.196, 0.333], ["La", 0.7461, 0.2419, 0.3802], ["O", 0.6739, 0.1963, 0.5838], ["La", 0.506, 0.9614, 0.4756], ["O", 0.6641, 0.9931, 0.4049], ["O", 0.9461, 0.6113, 0.7608], ["O", 0.3728, 0.4123, 0.5803], ["La", 0.0854, 0.9068, 0.3917], ["Sr", 0.8266, 0.7137, 0.5376], ["O", 0.2446, 0.106, 0.2343], ["O", 0.2872, 0.887, 0.4382], ["O", 0.587, 0.3773, 0.8504], ["O", 0.3259, 0.4084, 0.4556], ["La", 0.9701, 0.9992, 0.6236], ["O", 0.977, 0.202, 0.5896], ["La", 0.5934, 0.9508, 0.6018], ["O", 0.1768, 0.1601, 0.6612], ["O", 0.5966, 0.2041, 0.4518], ["Sr", 0.1205, 0.3026, 0.3912], ["O", 0.0363, 0.7825, 0.5904], ["O", 0.0063, 0.7212, 0.4724], ["O", 0.0291, 0.4089, 0.8437], ["Sr", 0.8333, 0.4603, 0.832], ["O", 0.2867, 0.7378, 0.7851], ["O", 0.7086, 0.2436, 0.7723], ["O", 0.198, 0.7955, 0.6834], ["O", 0.9885, 0.0077, 0.7942], ["Sr", 0.8999, 0.3281, 0.5374], ["O", 0.961, 0.8561, 0.6978], ["La", 0.5135, 0.5404, 0.6558], ["O", 0.1365, 0.0987, 0.4418], ["Sr", 0.4052, 0.9066, 0.3464], ["O", 0.1698, 0.5118, 0.5294], ["O", 0.0158, 0.9873, 0.3165], ["Sr", 0.4725, 0.5973, 0.3913], ["O", 0.0711, 0.388, 0.2453], ["O", 0.264, 0.3175, 0.3144], ["O", 0.9598, 0.2193, 0.47], ["O", 0.9263, 0.6676, 0.8888], ["La", 0.0697, 0.1881, 0.2628], ["O", 0.7174, 0.5871, 0.6122], ["Sr", 0.7933, 0.565, 0.4246], ["O", 0.1892, 0.9094, 0.8477], ["La", 0.4109, 0.2461, 0.4347], ["La", 0.1256, 0.8513, 0.7619], ["O", 0.755, 0.947, 0.6638], ["Sr", 0.8665, 0.1574, 0.8126], ["O", 0.9963, 0.9826, 0.5343], ["La", 0.1684, 0.2526, 0.5193], ["O", 0.5758, 0.1153, 0.3065], ["O", 0.6267, 0.8948, 0.7993], ["La", 0.6686, 0.786, 0.2205], ["O", 0.248, 0.5733, 0.365], ["Sr", 0.7952, 0.2234, 0.6753], ["La", 0.9223, 0.6417, 0.6632], ["O", 0.9853, 0.2423, 0.7309], ["Sr", 0.3478, 0.0707, 0.6586], ["La", 0.7823, 0.8587, 0.7415], ["O", 0.5967, 0.7295, 0.3052], ["Sr", 0.1638, 0.3803, 0.6356], ["O", 0.3653, 0.6263, 0.8859], ["O", 0.322, 0.0781, 0.3584], ["O", 0.824, 0.0211, 0.8947], ["O", 0.6184, 0.616, 0.7392], ["O", 0.5226, 0.0564, 0.8744], ["O", 0.8234, 0.8163, 0.4079], ["O", 0.4152, 0.7187, 0.457], ["La", 0.1789, 0.9267, 0.5188], ["Sr", 0.9962, 0.9298, 0.8805], ["La", 0.4472, 0.6039, 0.5245], ["O", 0.374, 0.9074, 0.5569], ["Sr", 0.0333, 0.5253, 0.3165], ["La", 0.4375, 0.2467, 0.3015], ["Sr", 0.4289, 0.6032, 0.7954], ["O", 0.3432, 0.1722, 0.5247], ["O", 0.1678, 0.1667, 0.9088], ["La", 0.7843, 0.9422, 0.339], ["O", 0.2309, 0.7668, 0.276], ["La", 0.1723, 0.21, 0.7465], ["O", 0.7789, 0.3914, 0.3028], ["La", 0.8463, 0.9845, 0.47], ["La", 0.51, 0.0236, 0.7765], ["O", 0.6567, 0.8647, 0.5289], ["Sr", 0.5714, 0.8655, 0.8902], ["La", 0.5551, 0.3339, 0.5664], ["O", 0.3465, 0.1098, 0.7575], ["O", 0.5187, 0.3274, 0.6619], ["O", 0.3013, 0.4915, 0.7147], ["Sr", 0.1981, 0.6856, 0.5947], ["Sr", 0.7773, 0.2165, 0.2502], ["Sr", 0.1828, 0.698, 0.8695], ["O", 0.3088, 0.3535, 0.8193], ["O", 0.9441, 0.4565, 0.4082], ["O", 0.43, 0.6945, 0.6154], ["La", 0.0632, 0.8501, 0.2598], ["O", 0.5266, 0.009, 0.6887], ["Sr", 0.7295, 0.5756, 0.3002], ["Sr", 0.326, 0.5439, 0.2733], ["O", 0.9796, 0.7132, 0.331], ["O", 0.5595, 0.4177, 0.3707], ["La", 0.1647, 0.6197, 0.447], ["Sr", 0.3483, 0.1551, 0.8597], ["H", 0.3903, 0.7765, 0.1875], ["H", 0.3007, 0.7763, 0.2509], ["H", 0.2786, 0.116, 0.2], ["H", 0.5124, 0.4479, 0.2059], ["H", 0.8745, 0.0793, 0.9232], ["H", 0.8626, 0.6256, 0.917], ["H", 0.591, 0.1383, 0.8926], ["H", 0.5571, 0.44, 0.8634]]}, "definitions": "The barrier for holes is the channel's valence edge less the insulator's, and that for electrons is the insulator's conduction edge less the channel's. By our own rule, the glass's valence edge passes over one filled level for every 20 anions, which in oxides usually puts it 0.2 to 0.7 eV under the highest, and with nitrogen can put it further. Its conduction edge passes over up to as many empty levels that are spread over fewer than ten atoms.", "notes_on_the_results": {"why_null": "Most of this design's stacks have no gap, so charge can cross their interfaces and pin the line-up. The mean barriers are left null, as are those of each stack with no gap."}, "run_times": ["r²SCAN and HSE06 on the channel in our DFT code, 2 runs (3 to 12 atoms): 8 to 30 s each on 16 vCPUs (AMD EPYC, Intel Xeon).", "melt, quench and vibrations of the glass with PET-MAD, 6 runs (99 atoms): 923 to 1,396 s each on 4 vCPUs (AMD EPYC, Intel Xeon).", "r²SCAN relaxation of the glass in our DFT code, 6 runs (99 atoms): 155 to 805 s each on 16 vCPUs (AMD EPYC, Intel Xeon).", "levels of the glass in our DFT code, once with HSE06 and twice with dielectric-dependent PBE0, 6 runs (99 atoms): 366 to 593 s each on 16 vCPUs (AMD EPYC).", "melt and quench of the film with PET-MAD, 16 runs (120 atoms): 720 to 1,402 s each on 4 vCPUs (AMD EPYC, Intel Xeon).", "relaxation of the sheet on the film with PET-MAD and D3, 16 runs (156 atoms): 242 to 757 s each on 4 vCPUs (AMD EPYC, Intel Xeon).", "r²SCAN+rVV10 relaxation of the stack in our DFT code, 16 runs (156 atoms): 91 to 302 s each on 16 vCPUs (AMD EPYC)."]}